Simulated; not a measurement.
{"property": "migration barrier of a dopant or an impurity", "host": "Ru", "host_structure": "hcp", "guest": "Ni", "defect": "Ni on a site of Ru, paired with a vacancy of Ru", "definition": "The highest point of the lowest path that was found on which the guest can travel without end in at least one direction, counted from the defect's lowest form (a form is a relaxed local minimum). As for diffusion in equilibrium, the path needn't pass through that form, though a guest that starts there has to get out of it first. Only paths on which the vacancy stays within 3.8 Å of the guest's site count, so the path has any way that the vacancy needs round the guest as well as their exchange. It leaves out the energy to form the vacancy.", "method": "Plane-wave PAW DFT in our DFT code, on the host's r²SCAN lattice, with the supercell fixed and all atoms free. Forms were relaxed from many starts and joined by climbing-image elastic bands, in r²SCAN at 420 eV, in 96 sites with 2×2×2 k-points. In all it took 8 relaxations and 17 bands in r²SCAN. r²SCAN's barrier is from single points on the deciding structures, at 520 eV with 4×4×4 k-points. It has no spin polarisation. There is no zero-point, thermal, spin–orbit or added dispersion term.", "known_errors": "r²SCAN missed 10 measured activation energies of solutes in Cu and Al by 0.23 eV on average (at worst 0.56 too low). No other host was checked. The search can miss a lower form or path. A second one, with other random starts and twice the effort, moved 3 of 97 barriers by over 0.1 eV. VASP, on the same structures, came within 0.02 eV of 18 r²SCAN barriers of closed-shell defects in hosts with a gap, on average, and 0.11 at worst.", "migration_barrier_eV": {"r2SCAN": 2.1}, "r2SCAN_barrier_is_for_travel": "in all three dimensions", "highest_hop_in_which_the_guest_moves": {"top_over_the_lowest_form_eV": {"r2SCAN": 1.75}, "top_over_its_own_lower_end_in_r2SCAN_as_relaxed_eV": 1.62}, "diffusion_by_thermal_vacancies": {"about": "The activation energy is the formation energy, less the binding (positive if they attract), plus the migration barrier, all in r²SCAN.", "r2SCAN_vacancy_formation_eV": 2.89, "r2SCAN_binding_of_the_lowest_pair_eV": 0.16, "r2SCAN_activation_energy_eV": 4.84}, "directions": {"about": "These are r²SCAN's as relaxed, and those by extent count from form A. Directions and planes are in the conventional cell, and stand for their equivalents, which together may span more dimensions than one path does. All but the lowest had a lighter search, and so are upper bounds.", "r2SCAN_barriers_by_extent_of_travel_eV": {"in all three dimensions": 1.98}}, "path": {"about": "Structures and energies here are r²SCAN's as relaxed, before the final single points, and energies count from form A. A letter stands for all of a form's copies by symmetry, and a hop may be taken either way. Up to five of the lowest forms are listed, with those on the path. Other atoms than those named may lie well off their sites.", "forms": {"A": {"r2SCAN_energy_eV": 0.0, "is": "Ni on a site of Ru, with a site of Ru empty 2.7 Å from its own. Nearest to the guest are 11 Ru at 2.61 to 2.72 Å."}, "B": {"r2SCAN_energy_eV": -0.08, "is": "Ni on a site of Ru, with a site of Ru empty 2.6 Å from its own. Nearest to the guest are 11 Ru at 2.62 to 2.69 Å."}, "C": {"r2SCAN_energy_eV": 0.13, "is": "Ni on a site of Ru, with a site of Ru empty 3.8 Å from its own. Nearest to the guest are 12 Ru at 2.61 to 2.70 Å."}}, "hops": [{"hop": 1, "between": ["B", "A"], "largest_moves": "Ru by 2.6 Å", "r2SCAN_energies_along_it_eV": [-0.08, 0.39, 1.49, 1.98, 1.42, 0.42, 0.05], "is_the_highest": true}, {"hop": 2, "between": ["B", "B"], "largest_moves": "Ni by 2.6 Å", "r2SCAN_energies_along_it_eV": [-0.08, 0.28, 1.13, 1.55, 1.17, 0.28, -0.08]}], "a_sequence_of_hops_that_repeats": [1, 1, 2], "at_the_highest_saddle": "Nearest to the guest are 11 Ru at 2.43 to 2.88 Å."}, "r2SCAN_as_relaxed_by_sites_in_the_supercell_eV": {"96": 2.05}, "structures": {"about": "The cells are the host's r²SCAN ones. The atoms are those within 4.5 Å of the guest, in Å from it, as r²SCAN relaxed them. The saddle needn't lie beside the lowest form.", "space_group": "P6_3/mmc (194)", "conventional_cell_ang": [[2.704, 0.0, 0.0], [-1.352, 2.342, 0.0], [0.0, 0.0, 4.261]], "supercell_ang": [[10.817, 0.0, 0.0], [-5.408, 9.368, 0.0], [0.0, 0.0, 12.784]], "lowest_form": ["Ni 0.00 0.00 0.00", "Ru 1.32 -0.77 -2.12", "Ru 1.32 -0.77 2.12", "Ru -1.35 -0.75 -2.11", "Ru -1.35 -0.75 2.11", "Ru -0.05 1.57 -2.11", "Ru -0.05 1.57 2.11", "Ru 1.32 2.33 0.00", "Ru 2.69 -0.01 0.00", "Ru -1.35 -2.33 0.00", "Ru -2.69 0.02 0.00", "Ru 1.35 -2.36 0.00", "Ru 2.69 1.56 -2.13", "Ru 2.69 1.56 2.13", "Ru -2.69 1.59 -2.12", "Ru -2.69 1.59 2.12", "Ru -0.02 -3.12 -2.13", "Ru -0.02 -3.12 2.13", "Ru -0.01 0.01 -4.25", "Ru -0.01 0.01 4.25"], "highest_saddle": ["Ni 0.00 0.00 0.00", "Ru 2.12 -0.38 1.13", "Ru -1.19 -0.82 -2.06", "Ru 0.18 1.52 -2.05", "Ru -2.56 -0.04 0.09", "Ru -1.17 2.30 0.09", "Ru -1.14 -0.80 2.21", "Ru 1.53 -0.77 -1.98", "Ru 0.22 1.46 2.19", "Ru -1.17 -2.37 0.10", "Ru 1.55 2.24 0.11", "Ru 1.50 -2.46 0.04", "Ru -2.53 1.53 -2.04", "Ru -2.52 1.54 2.23", "Ru 0.16 -3.16 -2.04", "Ru 2.89 1.49 -2.02", "Ru 0.19 -3.16 2.22", "Ru 2.92 1.62 2.30", "Ru 0.19 -0.04 -4.15", "Ru 0.22 -0.05 4.36", "Ru -3.89 -0.82 -2.05"]}, "warnings_in_any_run_including_those_set_aside": {"cutoff_below_recommended": "The cutoff of 420 eV is below the recommended 500 eV.", "neb_end_point": "The last end point has a residual force of 0.16 eV/Å, so the barrier from this end point is underestimated."}, "run_times": ["a stretch of the search, which is many r²SCAN relaxations and elastic bands, in our DFT code, 2 runs (95 atoms): 5,830 to 6,507 s each on 16 vCPUs (AMD EPYC).", "r²SCAN single point, at the higher cutoff and on the finer mesh, in our DFT code, 8 runs (95 atoms): 333 to 598 s each on 16 vCPUs (AMD EPYC, Intel Xeon).", "r²SCAN relaxation and single point of a cell without the pair, in our DFT code, 3 runs (95 to 96 atoms): 349 to 405 s each on 16 vCPUs (AMD EPYC)."]}